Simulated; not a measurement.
{"formula": "AgMgIrF6", "space_group": "P-31c", "property": "lattice thermal conductivity", "of": {"temperature_K": 300}, "method": {"name": "the phonons' Boltzmann equation with three-phonon, four-phonon and isotope scattering, and wave-like tunnelling between branches, on forces from r²SCAN", "program": "The DFT code, phono3py 4.13 and FourPhonon 1.3, with our own scripts for the force constants", "known_error": "In our test of r²SCAN near 300 K on 44 crystals that are bonded in three dimensions, it lay typically 13% above single crystals' measured values and 50% above polycrystals', and one in ten was off by a factor of 2."}, "notes": ["The crystal is taken as perfectly ordered, and any mixing of its elements on one kind of site, as in a solid solution, would usually lower the conductivity, and greatly if their masses differ widely.", "The conductivity is a mean over directions, for the perfect lattice as it is at 0 K, whether or not that survives to this temperature.", "The force constants were fitted to the forces in 78 randomly displaced supercells, with Born charges found by perturbation theory with r²SCAN.", "The strongest bonds set the cubic forces' share, which says little of a loosely held atom.", "The carriers' medians are weighted by the heat that each mode carries, and that of the free path needn't be the product of the other two. These medians follow whichever modes still carry the heat, so more scattering can raise them.", "The carriers' speed along a direction is only its part that way, and the figures that name no direction are of the mean.", "Branches are counted from the lowest at each wavevector.", "The phonons' mesh has 405 wavevectors, and a listed mode's share of the heat is that of all its equivalent wavevectors together. The modes nearest Γ also stand for the longer waves that the mesh misses, so their shares, and those of the lowest frequencies, depend on the mesh.", "Tunnelling between branches is in the conductivity, and is left out of the shares of the heat and of the medians.", "Wavevectors q are in the reciprocal axes of the conventional cell.", "The values leave out spin–orbit coupling.", "The remaining notes are on the crystal's structure and ground state.", "r²SCAN puts Cu's and Ag's filled d levels too high, so such a compound's gap is typically 1 to 2 eV too narrow, and can close.", "With spin–orbit coupling a gap in r²SCAN is usually too narrow, so it needn't be nearer the real one than the gap without."], "caution": "Some of these results are doubtful; see the notes after them.", "structure": {"cell": {"a": 5.311, "c": 10.401}, "sites": [["Ag", "2b", 0, 0, 0], ["Mg", "2c", "1/3", "2/3", 0.25], ["Ir", "2d", "2/3", "1/3", 0.25], ["F", "12i", 0.0028, 0.3584, 0.1488]], "relaxed_in": "r²SCAN", "starting_structure": "a calculated one from the Alexandria database"}, "values": {"conductivity_W_per_m_K": 1.9, "conductivity_by_axis_W_per_m_K": {"a": 2.4, "b": 2.4, "c": 0.95}, "isotopically_pure_conductivity_W_per_m_K": 1.9, "conductivity_in_100_nm_grains_W_per_m_K": 1.6, "conductivity_by_axis_within_one_100_nm_grain_W_per_m_K": {"a": 2.0, "b": 2.0, "c": 0.78}, "frequency_below_which_heat_is_carried_in_100_nm_grains_cm-1": {"50%": 49, "90%": 169}, "percent_of_heat_by_the_lowest_three_branches_in_100_nm_grains": 49, "lattice_thermal_diffusivity_mm2_per_s": 0.77, "isochoric_heat_capacity_MJ_per_m3_K": 2.46, "heat_carriers": {"median_free_path_nm": 8.5, "median_speed_km_per_s": 1.7, "median_lifetime_ps": 5.4, "percent_of_heat_capacity_that_carries_half_the_heat": 2.1}, "heat_carriers_along_the_best_direction": {"median_speed_km_per_s": 1.3, "median_lifetime_ps": 5.4, "percent_of_heat_capacity_that_carries_half_the_heat": 1.3}, "heat_carriers_along_the_worst_direction": {"median_speed_km_per_s": 1.3, "median_lifetime_ps": 7.1, "percent_of_heat_capacity_that_carries_half_the_heat": 0.56}, "frequency_below_which_heat_is_carried_cm-1": {"50%": 45, "90%": 153}, "percent_of_heat_by_frequency_cm-1": {"0 to 25": 17, "25 to 50": 40, "50 to 75": 21, "75 to 100": 4, "100 to 125": 4, "125 to 150": 3, "150 to 175": 3, "175 to 200": 2, "200 to 225": 2, "over 225": 4}, "percent_of_heat_by_branch": {"1": 15, "2": 17, "3": 23, "4": 9, "5": 7, "6": 8, "7 to 54": 22}, "modes_that_carry_the_most_heat": [{"branch": 3, "at": "q = (1/9, 0, 0)", "equivalent_wavevectors": 6, "frequency_cm-1": 33, "speed_km_per_s": 3.9, "lifetime_ps": 19, "percent_of_heat": 8.2}, {"branch": 3, "at": "q = (1/9, 0, 1/5)", "equivalent_wavevectors": 12, "frequency_cm-1": 38, "speed_km_per_s": 3.5, "lifetime_ps": 7.2, "percent_of_heat": 4.0}, {"branch": 1, "at": "q = (1/9, 0, 1/5)", "equivalent_wavevectors": 12, "frequency_cm-1": 15, "speed_km_per_s": 1.5, "lifetime_ps": 32, "percent_of_heat": 3.3}, {"branch": 2, "at": "q = (1/9, 0, 1/5)", "equivalent_wavevectors": 12, "frequency_cm-1": 18, "speed_km_per_s": 1.9, "lifetime_ps": 20, "percent_of_heat": 3.3}, {"branch": 3, "at": "q = (0, 0, 1/5)", "equivalent_wavevectors": 2, "frequency_cm-1": 19, "speed_km_per_s": 2.9, "lifetime_ps": 41, "percent_of_heat": 2.6}, {"branch": 2, "at": "q = (1/9, 0, 0)", "equivalent_wavevectors": 6, "frequency_cm-1": 16, "speed_km_per_s": 2.0, "lifetime_ps": 21, "percent_of_heat": 2.4}, {"branch": 2, "at": "q = (1/9, 1/9, 0)", "equivalent_wavevectors": 6, "frequency_cm-1": 26, "speed_km_per_s": 1.9, "lifetime_ps": 26, "percent_of_heat": 1.9}, {"branch": 1, "at": "q = (1/9, 0, 2/5)", "equivalent_wavevectors": 12, "frequency_cm-1": 21, "speed_km_per_s": 1.4, "lifetime_ps": 23, "percent_of_heat": 1.7}], "heat_capacity_weighted_anharmonic_linewidth_percent_of_frequency": 3.1, "cubic_forces_at_classical_thermal_displacements_percent_of_harmonic": 19, "four_phonon_percent_of_heat_carrying_phonons_scattering": 15, "tunnelling_percent_of_conductivity": 13}, "ground_state": {"method": "r²SCAN", "program": "dft", "energy_above_hull_meV_per_atom": 59, "magnetic_order": "none"}, "notes_on_the_results": {"notes": ["The conductivity would be 16% higher without four-phonon scattering, and unchanged in the relaxation-time approximation.", "Our own correction for the longest sound waves, which phono3py's mesh samples poorly, gives 10% of the conductivity.", "The grains' walls are taken to scatter every phonon. The conductivity in grains includes 0.24 W/(m K) of tunnelling, which was calculated again with the walls' scattering added to the modes' widths. The values by axis within one grain include tunnelling.", "Tunnelling isn't calculated again for the mean values without four-phonon scattering and with one isotope of each element, but is held at 0.24 W/(m K).", "By the fitted force constants, the lowest optical mode at Γ is 42 cm⁻¹, moving the atoms mostly perpendicular to c, with 60% of its kinetic energy on Ir and 34% on F; and the lowest mode of the waves that double the cell, at A, is 26 cm⁻¹, moving the atoms mostly perpendicular to c, with 47% of its kinetic energy on Ir, 28% on F and 19% on Ag. Under 40 cm⁻¹ the fit can be off by tens of cm⁻¹, and can hide a weak instability. A mode can be low because its atoms are heavy, so these shares needn't show which atom is held most loosely.", "A separate calculation of its harmonic spectrum, by frozen waves, found no imaginary mode at its own wavevectors."]}, "run_times": {"this_property": ["Drawing of randomly displaced supercells: 1 s on 4 vCPUs (AMD EPYC).", "r²SCAN single point, 42 runs: from 20 s (54 atoms, 3 k-points) to 56 s (90 atoms, 2 k-points) on 4 vCPUs (Intel Xeon), summing to 28 min.", "r²SCAN single point, 40 runs: from 8 s (72 atoms, 6 k-points) to 36 s (90 atoms, 2×2×2 k-mesh) on 16 vCPUs, summing to 11 min.", "r²SCAN DFPT permittivity and Born charges with their ground state (18 atoms, 75 k-points, further k-points of its own for the field's response): 36 s on 16 vCPUs (Intel Xeon).", "phono3py and FourPhonon, phonon Boltzmann transport with three-phonon scattering and randomly sampled four-phonon processes, after a fit of force constants to given forces (18 atoms, 405 three-phonon q-points): 4.0 min on 16 vCPUs (AMD EPYC).", "Together these used 6.0 vCPU-hours."]}}